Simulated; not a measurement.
{"formula": "Ba6Co7F26", "space_group": "Cm", "property": "orbital make-up of the electronic states", "method": {"name": "r²SCAN+U (U = 2.3 eV on Co), with Löwdin's projections of the states", "program": "our DFT code", "known_error": "In our tests on eleven compounds of Cr to Ni, VASP's U, which acts on other orbitals than our DFT code's, gave the d states 1 to 9 points more of the valence edge, in one made the lowest empty state another band's, and moved the d states' centre up by up to 0.4 eV and the anion's p down by up to 0.6 in the five where those were compared, while another choice of orbitals often changes a share by 10 to 60% of itself."}, "notes": ["Our DFT code projects the states on free atoms' orbitals, made orthogonal by Löwdin's method, and our own script averages over energy, so counts and shares are approximate.", "A shell's centre is the mean energy of the middle 80% of its filled states, over all its element's atoms, and its marks are the means around their 10% and 90% points. Its count includes its share of the bonds, so a formally empty shell has one too.", "What a shell has below the lowest energy that is counted, as in the 2s bands of N, O and F, is left out, so its count can be short.", "Energies are from the valence-band top, and states are counted down to −12 eV, or −17 for Ba 5p. A shell may have gaps between its marks, so its centre is a mean and needn't be a level. Weight in a distant band can pull a mark far out, and the centre too.", "The U lowers the filled states of the shell that it acts on and raises the empty ones, so these figures depend on its size.", "The shares of the highest filled and the lowest empty state are means over any states that are degenerate with them. Those within 0.3 eV can differ, since a flatter band nearby can outweigh that state.", "The rest of the states lies in shells that aren't named, such as most elements' outer s, or in no orbital, as between the atoms. Most metals' empty p shells aren't projected on, so their neighbours' counts and shares take in part of that weight.", "The empty d shell of Ba is projected on for the shares, and not for the counts.", "The d shell of Ba is wide enough to take in part of the neighbours' states, so its weight in the filled states can be too high.", "These states are calculated without spin–orbit coupling, which would split Ba 5p.", "The remaining notes are on the crystal's structure and ground state.", "The crystal's structure is within 0.1 Å of space group C2/m.", "In our tests on five chlorides and bromides, the gap in r²SCAN with a U was up to 1.5 eV too narrow. We have tested no fluoride, whose gap may be several eV too narrow.", "r²SCAN+U can choose the wrong magnetic order, or give one to a crystal that really has none.", "With a U, an order of the d orbitals can distort a crystal far more than it really does."], "caution": "The crystal's structure or ground state is in some doubt; see the notes after the results.", "values": {"filled_shells": {"Ba 5p": {"electrons_per_atom": 6.0, "centre_eV": -10.88, "lower_mark_eV": -11.1, "upper_mark_eV": -9.8}, "Co 3d": {"electrons_per_atom": 7.1, "centre_eV": -2.26, "lower_mark_eV": -5.4, "upper_mark_eV": -0.2}, "F 2p": {"electrons_per_atom": 5.8, "centre_eV": -3.84, "lower_mark_eV": -5.6, "upper_mark_eV": -2.3}}, "shares_within_0.3_eV_of_the_valence_band_top_percent": {"Co 3d": 85, "F 2p": 14, "the rest": 1}, "shares_within_0.3_eV_of_the_conduction_band_bottom_percent": {"Co 3d": 96, "F 2p": 3, "the rest": 1}, "shares_of_the_highest_filled_state_percent": {"Co 3d": 84, "F 2p": 15}, "shares_of_the_lowest_empty_state_percent": {"Co 3d": 95, "F 2p": 3, "Ba 5d": 1, "the rest": 1}, "other_spins_edge_below_the_valence_band_top_eV": 0.05, "other_spins_edge_above_the_conduction_band_bottom_eV": 0.28, "top_and_bottom_have_opposite_spins": true}, "structure": {"cell": {"a": 19.287, "b": 5.968, "c": 12.313, "beta": 128.69}, "sites": [["Ba", "2a", 0, 0, 0], ["Ba", "2a", 0.0155, 0, 0.4922], ["Ba", "2a", 0.2111, 0, 0.4419], ["Ba", "2a", 0.5048, 0, 0.7488], ["Ba", "2a", 0.7006, 0, 0.7001], ["Ba", "2a", 0.716, 0, 0.1923], ["Co", "2a", 0.1319, 0, 0.8824], ["Co", "2a", 0.3428, 0, 0.8146], ["Co", "2a", 0.3732, 0, 0.3763], ["Co", "2a", 0.5837, 0, 0.3126], ["Co", "2a", 0.8581, 0, 0.596], ["Co", "4b", 0.3579, 0.255, 0.095], ["F", "2a", 0.2128, 0, 0.6733], ["F", "2a", 0.2436, 0, 0.2645], ["F", "2a", 0.2674, 0, 0.0103], ["F", "2a", 0.4483, 0, 0.1772], ["F", "2a", 0.4722, 0, 0.9257], ["F", "2a", 0.5033, 0, 0.5173], ["F", "2a", 0.7279, 0, 0.4372], ["F", "2a", 0.7652, 0, 0.0143], ["F", "2a", 0.9506, 0, 0.1766], ["F", "2a", 0.988, 0, 0.7573], ["F", "4b", 0.1003, 0.2617, 0.2132], ["F", "4b", 0.1038, 0.2665, 0.4471], ["F", "4b", 0.1122, 0.2306, 0.7441], ["F", "4b", 0.1155, 0.2414, 0.9776], ["F", "4b", 0.3395, 0.251, 0.6887], ["F", "4b", 0.3466, 0.2675, 0.9193], ["F", "4b", 0.3693, 0.2664, 0.271], ["F", "4b", 0.3766, 0.2523, 0.502]], "relaxed_in": "r²SCAN+U (U = 2.3 eV on Co)", "starting_structure": "a guess, made by putting other elements into another crystal's structure, and relaxing or resizing it with learned potentials"}, "ground_state": {"method": "r²SCAN+U", "program": "our DFT code", "energy_above_hull_meV_per_atom": 2, "magnetic_order": "ferrimagnetic"}, "notes_on_the_results": {"notes": ["The highest energy at which Ba 5p holds most of the states is −10.68 eV, and the next band begins 4.10 eV above that.", "The remaining notes are on the crystal's structure and ground state.", "The crystal's relaxation began in space group Immm with 39 atoms in the primitive cell, and didn't keep that symmetry.", "The electrons with a U may settle in several states, and this is the lowest that a search found in this cell."]}, "run_times": {"this_property": ["Our DFT code, r²SCAN+U single point with density of states, 2 runs (39 atoms, 5×5×5 k-mesh, 11×11×11 k-mesh for the density of states, spin-polarised): 29 to 31 min each on 16 vCPUs (AMD EPYC).", "Of these, the runs added for the analysis of the shells (methods run: r²SCAN+U) used 8.3 vCPU-hours.", "Of these, the runs added for the analysis of the band edges (methods run: r²SCAN+U) used 7.7 vCPU-hours.", "A calculation may also rest on runs that weren't added for it."]}}